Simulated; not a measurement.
{"formula": "Sr3Ir4Ge4", "space_group": "I-43m", "property": "Bader charges", "method": {"name": "r²SCAN, with Bader's analysis of the density", "program": "our DFT code", "known_error": "In our tests on over 100 crystals, our DFT code's and VASP's mean charges of an element differed by 0.01 e in the median, and by about 0.3 e at most, in perchlorates, where our DFT code's match a calculation with all the electrons."}, "notes": ["A Bader charge is not an oxidation state: in a salt it's usually smaller, and in an alloy it also counts how the atoms share the space.", "Our own script averages the atoms' charges, and gives any maximum of the density on a bond between two like atoms of a non-metal or metalloid to those atoms.", "Electrons between the atoms, as in an electride, count as an atom's unless the density has a maximum there.", "The values leave out spin–orbit coupling."], "structure": {"cell": {"a": 7.71}, "sites": [["Sr", "6b", 0, 0.5, 0.5], ["Ir", "8c", 0.1328, 0.1328, 0.1328], ["Ge", "8c", 0.3127, 0.3127, 0.3127]], "relaxed_in": "r²SCAN", "starting_structure": "a calculated one, made by putting other elements into a structure from the Materials Project or the Crystallography Open Database and relaxing it with the learned potential PET-OMat"}, "values": {"mean_charges_e": {"Sr": 1.39, "Ir": -1.07, "Ge": 0.03}, "mean_basin_volumes_Å3": {"Sr": 18.6, "Ir": 23.9, "Ge": 19.5}}, "ground_state": {"method": "r²SCAN", "program": "our DFT code", "energy_above_hull_meV_per_atom": 0, "magnetic_order": "none"}, "run_times": {"this_property": ["Our DFT code, r²SCAN single point with Bader charges (11 atoms, 8×8×8 k-mesh): 29 s on 4 vCPUs (AMD EPYC)."]}}